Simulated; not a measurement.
{"formula": "LaTi0.75Ga0.25O3", "space_group": "Pnma", "property": "random alloy", "of": {"alloy": "LaTi1-xGaxO3", "x": 0.25}, "method": {"name": "r²SCAN+U (U = 1.4 eV on Ti) on a special quasirandom cell of 80 atoms, at 0 K and without the entropy of mixing; the gap is HSE06's without spin–orbit coupling, from that cell's highest filled level to its lowest empty one", "program": "The DFT code, and icet 4.0 for the arrangement", "known_error": "In our tests on seven magnetic oxides of Ti or V, HSE06's gap was 0.9 to 2.2 eV wider than the measured one."}, "notes": ["The gap is that of one small arrangement, whose outermost levels may lie on a few atoms, so it can differ in a larger cell.", "In our tests two codes' mixing energies differed by up to 1.3 meV per atom, which here would be 0.03 eV in the interaction parameter.", "HSE06 can hold up the moments of an open d shell, and open a false gap in a compound that is really a metal, or make a real gap far too wide.", "r²SCAN+U can choose the wrong magnetic order for an end member, or give one to a crystal that really has none.", "The cell holds only 4 Ga atoms, so it is a rough stand-in for a random alloy.", "The distances are means over each shared site's 6 nearest atoms."], "caution": "Some of these results are doubtful; see the notes after them.", "structure": {"cell": {"a": 5.61, "b": 7.926, "c": 5.596}, "sites": [["La", "4c", 0.0457, 0.25, 0.4924], [{"Ti": 0.75, "Ga": 0.25}, "4a", 0, 0, 0], ["O", "4c", 0.4904, 0.25, 0.5813], ["O", "8d", 0.2044, 0.5412, 0.7123]], "relaxed_in": "r²SCAN+U", "starting_structure": "one between the relaxed LaTiO3 and LaGaO3, both begun in the structure of LaTiO3, which is a measured one from the Crystallography Open Database"}, "values": {"band_gap_eV": 2.06, "mixing_energy_meV_per_atom": 4.9, "interaction_parameter_eV_per_shared_site": 0.131, "formation_energy_eV_per_atom": -3.441, "net_spin_moment_μB_per_atom": 0.0, "mean_sizes_of_spin_moments_in_atomic_spheres_μB": {"Ti": 0.65}, "density_g_per_cm3": 6.41, "volume_Å3_per_atom": 12.44, "volume_above_vegards_law_percent": 0.2, "mean_nearest_neighbour_distances_Å": {"Ti–O": 2.05, "Ga–O": 2.0}}, "ground_state": {"method": "r²SCAN+U", "program": "dft", "energy_above_hull_meV_per_atom": 60}, "notes_on_the_results": {"notes": ["Among measured and predicted phases the hull is of La2Ti2O7 (P2_1), La2TiO5 (Pnma) and Ga, and lies 55 meV per atom below the end members in this structure, from which the mixing energy is taken.", "The cell's spins were started in the antiferromagnetic order that was found for LaTiO3, with its ions' orbitals filled as in the end members. No other start was tried, so a lower state may exist, and a real alloy's spins may be disordered. The mixing energy is taken from each end member's own lowest state, which for LaGaO3 has no moments.", "A U can give moments to a compound with one d electron that really has none, as it does the metal SrVO₃, and VO₂, whose ions really pair. An end member here has similarly small moments, so the alloy's values may share that doubt.", "The structure is the supercell's average, in LaTiO3's symmetry, and the atoms lie up to 0.08 Å from its sites. A learned potential took the relaxation's first steps, and DFT finished it.", "The formation energy is relative to double hcp La, Ti's fitted energy, α-Ga and O₂'s fitted energy."]}, "run_times": {"this_property": ["r²SCAN+U single point, 11 runs (20 atoms): from 8 s (72 k-points, light settings) to 18 s (90 k-points, spin-polarised, light settings) on 4 vCPUs (AMD EPYC), summing to 2.7 min.", "r²SCAN+U single point, 20 runs (spin-polarised): from 9 s (20 atoms, 72 k-points, light settings) to 35 s (20 atoms, 150 k-points) on 16 vCPUs (AMD EPYC), summing to 6.9 min.", "r²SCAN+U search for the lowest filling of the orbitals, 2 runs (20 atoms, 18 k-points, spin-polarised, light settings): 11 to 94 s each on 4 vCPUs (AMD EPYC).", "r²SCAN+U relaxation, 3 runs (20 atoms, spin-polarised): from 22 s (36 k-points, 8 steps) to 52 s (72 k-points, 9 steps) on 16 vCPUs (AMD EPYC), summing to 1.7 min.", "r²SCAN+U single point with band energies, 2 runs (20 atoms, 150 k-points, spin-polarised): 21 s (bands at 43 k-points) and 26 s (bands at 96 k-points) on 16 vCPUs (AMD EPYC).", "The learned potential PET-MAD, first guess at the structure, which DFT may not use (20 atoms): 12 s on 4 vCPUs (AMD EPYC).", "r²SCAN single point, 3 runs (20 atoms): from 16 s (36 k-points, spin-polarised) to 16 s (150 k-points) on 4 vCPUs (AMD EPYC), summing to 48 s.", "r²SCAN relaxation, 2 runs (20 atoms, 36 k-points): 16 s (5 steps) and 17 s (6 steps) on 4 vCPUs (AMD EPYC).", "r²SCAN single point with band energies, 2 runs (20 atoms, 150 k-points): 7 s (bands at 19 k-points) and 10 s (bands at 71 k-points) on 16 vCPUs (AMD EPYC).", "The learned potential PET-OMat, relaxations of the shaken end members, with the choice of their supercell (80 atoms): 45 s on 4 vCPUs (AMD EPYC).", "icet and the learned potential PET-OMat, search for a special quasirandom structure, and its relaxation to start DFT from (80 atoms): 48 s on 4 vCPUs (AMD EPYC).", "r²SCAN+U relaxation (80 atoms, 12 k-points, spin-polarised, 7 steps): 4.8 min on 16 vCPUs (AMD EPYC).", "r²SCAN+U single point (80 atoms, 48 k-points, spin-polarised): 7.9 min on 16 vCPUs (AMD EPYC).", "r²SCAN+U single point with band energies, 2 runs (80 atoms, 48 k-points, spin-polarised): 11 min (bands at 44 k-points) and 16 min (bands at 81 k-points) on 16 vCPUs (AMD EPYC).", "HSE06 single point with band energies (80 atoms, 8 k-points, bands at 3 k-points, spin-polarised): 8.0 min on 32 vCPUs (AMD EPYC).", "Together these used 18 vCPU-hours.", "Its runs, timed or not, include those on its pure end members."]}}